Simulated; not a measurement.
{"defect": "interstitial O", "place": "0.4 Å into the InP from interface 2, the lower cation-terminated (001) face of InP under Al₂O₃", "stack": "Al₂O₃ on In-terminated InP(001)", "series": ["interstitial O in a stack of Al₂O₃ on In-terminated InP(001), by its depth at interface 2, the lower cation-terminated (001) face of InP under Al₂O₃"], "model": "The clean cell has 262 atoms and is 11.8 × 11.8 Å in the plane. It repeats 19 Å of InP and 13 Å of amorphous Al₂O₃, with no vacuum. The cell is a periodic stack of 19 Å of InP(001), at its own r²SCAN lattice in the plane, and 13 Å of amorphous Al₂O₃, of about 3.2 g/cm³. The channel's two faces have 34 In–O and 2 In–H bonds. The film has just enough oxygen to close every shell. The learned potentials NEP89 and PET-MAD melted the film and cooled it over about 140 ps, with restraints that kept the faces' chosen bonds, the layers and a small dipole, and kept it from crystallising. It was chosen from several such quenches for a clean gap and a weak field in the channel, in r²SCAN, as Al₂O₃ on cation-terminated In₀.₅Ga₀.₅As(001), whose elements were then changed. r²SCAN made and undid 12 defects in it, to let it settle, and relaxed its atoms and its period. A real interface has many local structures, and this is only one model. The disorder of so small a cell leaves a built-in field of about 0.5 V/nm in the film, in HSE06, which shifts its levels with depth.", "method": "Plane-wave PAW DFT in our DFT code, with waves that fade out about a cutoff of 510 eV and end at 561, the one k-point (¼, ¼, ¼) and 0.01 eV of Gaussian smearing. The meta-GGA r²SCAN and the screened hybrid HSE06 each relaxed all the atoms, at a fixed lattice. The learned potential PET-MAD, which knows no charge, relaxed 74 starts near this site and proposed 22 forms. Rough neutral single points, and then the relaxed states' orbitals, suggested which charges could be stable with the Fermi level between about -1.3 and 2.9 eV on HSE06's scale below. No charge past ±4 was tried, nor past ±2 in a cell that differs from the clean one only by an O atom or an added H. r²SCAN relaxed the likeliest forms, and some that were built by rule, with the charge +2, +1, 0, −1 or −2. In each charge that it held, it also relaxed any new form among the lowest two that another learned potential found from those forms and 32 or more distortions. That search had two rounds, whose starts and forms are counted together, repeats included. The second had more and other distortions, and handed up to twice as many forms to r²SCAN. HSE06 relaxed the lowest of them and further starts, with the charge +2, +1, 0, −1 or −2. Each charge's lowest state was then solved again, in every functional, with a free spin and a search for lower electronic states. A charge counts only if it stays at the defect. Its periodic images are removed by this study's own solution of Komsa and Pasquarello's model, with a Gaussian charge and a fitted dipole between layers of calculated permittivity, lined up at the far atoms. As a check, HSE06 relaxed each state again in a cell of twice the area, without that search. A layer's band edges are calculated apart, in the same functional on a k-mesh, and lined up by the potential at its inner atoms. They are the bulk material's, and lack a thin layer's confinement, though a monolayer's are those of the lone sheet. A crystal's have r²SCAN's shift from spin–orbit coupling, which nothing else has, and a glass's lie in the tails of its bands. No energy has vibrations or temperature.", "known_errors": "Against 10 measured levels of dangling bonds at Si and SiC under SiO₂, HSE06 was 0.58 eV off on average (28% of the gap). That failed our check, as it did no better between like cases than predicting no change. On Si its +1/0 levels were on average 0.31 eV too low (28%), and its 0/−1 levels 0.13 eV too high (12%). On SiC those of a C adatom over a second-layer C, which may not be the measured centre, were 2.01 eV too high (62%). Against 46 measured levels of main-group defects in bulk crystals, placed in the middle of such stacks' channels, HSE06 gave a value for 43, and was 0.13 eV off on average (7% of the gap). That missed our marks, but beat predicting no change between like cases. Against 24 measured levels of transition metals placed likewise, HSE06 was 0.18 eV off on average (13% of the gap). That passed our check. Against 9 measured levels in insulators, which are less surely assigned, HSE06 gave a value for 7, and was 0.54 eV off on average (8% of the insulator's calculated gap), mostly too low. That missed our marks, but beat predicting no change between like cases. Against 36 measured valence offsets at insulators, HSE06 was 0.73 eV off on average (36% of their size), mostly too low. That missed our marks, but beat predicting no change between like cases. HSE06's isotropic hyperfine couplings were a median of 22% from 9 measured ones. That missed our marks, but beat predicting no change between like cases. This stack's HSE06 barrier for electrons from the valence edge of InP into amorphous Al₂O₃, as a mean over its interfaces, is 0.16 eV (4%) over the median of 2 laboratories' measurements, which span 0.6 eV. A 4×4 k-mesh moved r²SCAN's formation energies of seven defects by up to 0.03 eV (about 1%) in a stack on Si that is 12 Å wide, and a Si vacancy's by 0.18 eV (about 5%) in one of 11 Å. The search for forms had one round unless the method says two, and it can miss a lower one, above all in a glass. After one round, a harder search put some charge over 0.1 eV lower in r²SCAN in 18 of 70 random defects, by 0.55 eV on average (19% of those formation energies) and up to 1.3. After two, a third round did so in 8 of 50 others, by 0.47 eV on average (23% of those formation energies) and up to 1.0. A state with fewer than two unpaired electrons had our DFT code's light search for lower electronic states, and its standard one lowered none of 180 such states. In 139 defects, VASP's r²SCAN levels on the same structures differed by 0.02 eV on average (0.8% of the first layer's HSE06 gap).", "notes": ["In HSE06 these atoms have left their sites in the clean stack, by up to 2.2 Å: in charge +2, +1 and 0, P10. The energies and levels of such a charge include that rearrangement.", "In HSE06's charge +2, +1 and 0 the added atom has pushed one of the stack's own over 2 Å away. The place given is the added atom's, and the trap may lie several Å from it.", "In HSE06's charge +2, +1 and 0 the atoms that have moved or rebonded reach nearly or right across the cell, so that form may need its own periodic images. ", "At a level outside the gap of InP, one of the two charges would in time give its carrier to those bands. It stays at the defect here, since this thin cell's gap is wider or its own atoms hold it."], "conventions": "Edges, levels and orbitals count from each functional's own valence edge of InP, where that layer comes nearest to the defect. A formation energy has the Fermi level there, and exchanges atoms with O₂ molecules. Atoms keep their numbers in the clean stack. The near atoms' places count from the defect's centre, with z across the layers. Each is at its periodic image nearest that, so a bond may cross the cell's edge. An IAO charge is an atom's charge in our DFT code's intrinsic atomic orbitals. A distortion includes any shift of whole layers against each other, which so small a cell can exaggerate.", "band_edges_eV": {"HSE06": {"InP": {"valence": 0.0, "conduction": 1.32}, "amorphous Al₂O₃": {"valence": -1.31, "conduction": 4.13}}, "HISS": {"InP": {"valence": 0.0, "conduction": 1.7}, "amorphous Al₂O₃": {"valence": -1.76, "conduction": 4.75}}, "TASK": {"InP": {"valence": 0.0, "conduction": 1.78}, "amorphous Al₂O₃": {"valence": -0.84, "conduction": 5.28}}, "r²SCAN": {"InP": {"valence": 0.0, "conduction": 1.0}, "amorphous Al₂O₃": {"valence": -0.76, "conduction": 3.61}}, "G₀W₀ from HSE06, in the bulk crystal, on HSE06's scale, with no like correction to the defect's levels": {"known_error": "G₀W₀'s edges aren't shown to be better than the hybrids'. It has no vertex terms or vibrations, its gap of Si is 1.41 eV, or 26% over the 1.12 measured at room temperature, and a start from r²SCAN made seven crystals' gaps 6 to 15% narrower.", "InP": {"valence": -0.57, "conduction": 0.9}}}, "lowest held charges as the Fermi level rises through the gap of InP": {"HSE06": ["+2", "0"], "HISS": ["+2", "0"], "TASK": ["+2", "0", "−2"], "r²SCAN": ["+2", "0"]}, "charge_transition_levels": [{"charges": "+2/+1", "against InP": {"in the gap": ["HSE06", "HISS", "TASK", "r²SCAN"]}, "in_HSE06": {"both_charges_can_be_the_lowest": false, "mass_weighted_distortion_angstrom_root_u": 9.2, "from the edges of InP, eV": {"under_conduction": 0.32}, "from the edges of amorphous Al₂O₃, eV": {"over_valence": 2.3, "under_conduction": 3.13}, "at the fixed atoms of charge +1": {"vertical_level_eV": 0.37}}}, {"charges": "+2/0", "eV": {"HSE06": 0.79, "HISS": 1.03, "TASK": 0.55, "r²SCAN": 0.49}, "against InP": {"in the gap": ["HSE06", "HISS", "TASK", "r²SCAN"]}, "in_HSE06": {"both_charges_can_be_the_lowest": true, "mass_weighted_distortion_angstrom_root_u": 15.7, "note": "The two charges differ in their bonds, so the distortion and any relaxation energy include that rebonding, which may have a barrier.", "note_on_the_distortion": "Its largest move is In21's, about 5 Å from the defect, and may be a rearrangement of the stack's own. The atoms within 5 Å of the defect give 10.5 Å√u.", "from the edges of InP, eV": {"over_valence": 0.79, "under_conduction": 0.53}, "from the edges of amorphous Al₂O₃, eV": {"over_valence": 2.1, "under_conduction": 3.34}}}, {"charges": "+1/0", "eV": {"HSE06": 0.58, "HISS": 0.8, "TASK": 0.39, "r²SCAN": 0.35}, "against InP": {"in the gap": ["HSE06", "HISS", "TASK", "r²SCAN"]}, "in_HSE06": {"both_charges_can_be_the_lowest": false, "mass_weighted_distortion_angstrom_root_u": 6.8, "note": "The two charges differ in their bonds, so the distortion and any relaxation energy include that rebonding, which may have a barrier.", "from the edges of InP, eV": {"over_valence": 0.58, "under_conduction": 0.74}, "from the edges of amorphous Al₂O₃, eV": {"over_valence": 1.89, "under_conduction": 3.55}, "at the fixed atoms of charge +1": {"vertical_level_eV": 1.13, "relaxation_energy_eV": 0.55}, "at the fixed atoms of charge 0": {"vertical_level_eV": 0.22, "relaxation_energy_eV": 0.37}}}, {"charges": "0/−1", "eV": {"HSE06": 2.77, "HISS": 2.85, "TASK": 2.4, "r²SCAN": 2.43}, "against InP": {"over the conduction edge": ["HSE06", "HISS", "TASK", "r²SCAN"]}, "in_HSE06": {"both_charges_can_be_the_lowest": false, "mass_weighted_distortion_angstrom_root_u": 24.1, "note": "The two charges differ in their bonds, so the distortion and any relaxation energy include that rebonding, which may have a barrier.", "from the edges of InP, eV": {"over_valence": 2.77, "under_conduction": -1.45}, "from the edges of amorphous Al₂O₃, eV": {"over_valence": 4.08, "under_conduction": 1.36}}}, {"charges": "0/−2", "eV": {"HSE06": 1.61, "HISS": 1.77, "TASK": 1.2, "r²SCAN": 1.31}, "against InP": {"over the conduction edge": ["HSE06", "HISS", "r²SCAN"], "in the gap": ["TASK"]}, "in_HSE06": {"both_charges_can_be_the_lowest": true, "mass_weighted_distortion_angstrom_root_u": 28.0, "note": "The two charges differ in their bonds, so the distortion and any relaxation energy include that rebonding, which may have a barrier.", "from the edges of InP, eV": {"over_valence": 1.61, "under_conduction": -0.29}, "from the edges of amorphous Al₂O₃, eV": {"over_valence": 2.92, "under_conduction": 2.52}}}, {"charges": "−1/−2", "eV": {"HSE06": 0.45, "HISS": 0.69, "TASK": 0.0, "r²SCAN": 0.18}, "against InP": {"in the gap": ["HSE06", "HISS", "TASK", "r²SCAN"]}, "in_HSE06": {"both_charges_can_be_the_lowest": false, "mass_weighted_distortion_angstrom_root_u": 10.2, "that without the shift of the whole InP against the rest": 9.2, "note": "The two charges differ in their bonds, so the distortion and any relaxation energy include that rebonding, which may have a barrier.", "from the edges of InP, eV": {"over_valence": 0.45, "under_conduction": 0.87}, "from the edges of amorphous Al₂O₃, eV": {"over_valence": 1.76, "under_conduction": 3.68}, "at the fixed atoms of charge −1": {"vertical_level_eV": 1.53, "relaxation_energy_eV": 1.08}, "eV in a cell of twice the area": 0.37}}], "U = E(q+1) + E(q−1) − 2E(q), in eV, by q": {"+1": {"HSE06": -0.41, "HISS": -0.46, "TASK": -0.33}, "0": {"HSE06": 2.19, "HISS": 2.04, "TASK": 2.01, "r²SCAN": 2.08}, "−1": {"HSE06": -2.32, "HISS": -2.16, "TASK": -2.4, "r²SCAN": -2.25}}, "charge_states": [{"charge": "+2", "formation_energy_eV": {"HSE06": -3.11, "HISS": -3.65, "r²SCAN": -2.78}, "in_HSE06": {"net_spin_moment_mu_B": 0, "atoms": [{"atom": "O263", "bonds_angstrom": {"P10": 1.614, "Al187": 1.99, "In4": 2.399}, "bond_angles_degrees": [95.7, 131.3, 133.0], "iao_charge": -0.83}, {"atom": "In1", "bonds_angstrom": {"O119": 2.059, "O251": 2.099, "P16": 2.602, "P9": 2.615}, "bond_angles_degrees": [87.2, 98.8, 104.3, 106.7, 108.2, 146.2], "iao_charge": 0.91, "iao_charge_in_the_clean_stack": 0.93}, {"atom": "O121", "bonds_angstrom": {"Al197": 1.802, "Al258": 1.805, "In2": 2.172}, "bond_angles_degrees": [92.5, 115.0, 126.9], "iao_charge": -0.87, "iao_charge_in_the_clean_stack": -0.89}, {"atom": "In2", "bonds_angstrom": {"H122": 1.707, "O118": 2.103, "O121": 2.172, "P9": 2.52}, "bond_angles_degrees": [76.8, 89.4, 99.3, 121.6, 124.5, 130.1], "iao_charge": 0.8, "iao_charge_in_the_clean_stack": 0.62}, {"atom": "P10", "bonds_angstrom": {"O263": 1.614, "P15": 2.21, "In7": 2.555}, "bond_angles_degrees": [85.9, 95.1, 103.7], "iao_charge": 0.41, "iao_charge_in_the_clean_stack": -0.36}, {"atom": "In7", "bonds_angstrom": {"O127": 2.049, "O117": 2.059, "O128": 2.111, "P10": 2.555}, "bond_angles_degrees": [84.5, 102.0, 103.8, 116.3, 122.6, 128.0], "iao_charge": 0.99, "iao_charge_in_the_clean_stack": 0.88}, {"atom": "P15", "bonds_angstrom": {"P10": 2.21, "In23": 2.503, "In24": 2.537, "In8": 2.542}, "bond_angles_degrees": [104.0, 104.6, 106.7, 108.5, 115.3, 118.2], "iao_charge": -0.2, "iao_charge_in_the_clean_stack": -0.35}, {"atom": "In20", "bonds_angstrom": {"P25": 2.506, "P11": 2.508, "P28": 2.509}, "bond_angles_degrees": [112.5, 114.9, 122.1], "iao_charge": 0.4, "iao_charge_in_the_clean_stack": 0.32}], "new_bonds_angstrom": {"In2–O121": 2.17, "In3–O118": 2.16, "In4–O263": 2.4, "In7–O128": 2.11, "In8–O175": 2.07, "P10–P15": 2.21, "P10–O263": 1.61, "O165–Al213": 2.08, "Al187–O263": 1.99, "Al220–O228": 1.89}, "broken_bonds_angstrom": {"In1–O121": 2.97, "In2–P10": 4.79, "In7–P15": 3.26, "P10–In20": 3.79, "P10–In21": 4.19, "O175–Al221": 2.85}, "largest_move_of_a_host_atom_angstrom": {"within 5 Å": 2.01, "beyond": 0.6}, "included_correction_for_periodic_images_eV": 0.11, "near_atoms_angstrom": {"O263": [-0.11, -0.09, 0.06], "P10": [0.7, -1.13, 0.99], "Al187": [0.06, 0.46, -1.84], "O124": [-1.04, 1.73, -1.31], "In4": [-1.92, 1.4, 0.57], "O127": [1.12, -0.99, -2.1], "P15": [2.2, 0.13, 2.01], "In7": [2.53, -1.59, -0.74], "O254": [-1.0, -0.31, -3.12], "O228": [1.4, 1.57, -2.58], "P12": [-0.64, 3.11, 1.86], "H122": [-1.21, -3.53, -0.08], "In23": [0.84, 1.73, 3.39], "O120": [2.44, 3.03, -0.08], "Al206": [0.32, -1.61, -3.58], "P11": [-3.7, -0.11, 1.5], "In8": [3.71, 1.47, 0.48], "In20": [-2.31, -1.19, 3.29], "O119": [-3.25, 2.82, -0.44], "O128": [4.35, -0.55, -0.46], "P28": [-0.66, 0.12, 4.67], "O117": [3.18, -3.4, -1.45], "In2": [-2.73, -4.3, -0.07], "In24": [3.78, -1.44, 3.22], "O118": [-4.48, -3.3, -0.66], "In1": [-4.78, 4.15, -0.06], "P16": [5.41, 2.98, 1.59], "P25": [-3.57, -2.95, 4.55], "O121": [-3.48, -5.54, -1.69], "O251": [-5.45, 3.79, -2.01], "Al258": [-2.3, -5.88, -3.01], "Al197": [-5.0, -4.57, -1.83], "P9": [-3.72, 5.89, 1.59]}}}, {"charge": "+1", "formation_energy_eV": {"HSE06": -2.12, "HISS": -2.39, "r²SCAN": -2.15}, "in_HSE06": {"net_spin_moment_mu_B": 1, "atoms": [{"atom": "O263", "bonds_angstrom": {"P10": 1.606, "Al187": 1.958, "In4": 2.426}, "bond_angles_degrees": [96.1, 130.4, 133.4], "iao_charge": -0.83}, {"atom": "In1", "bonds_angstrom": {"O119": 2.06, "O251": 2.112, "P16": 2.588, "P9": 2.615}, "bond_angles_degrees": [86.3, 99.2, 104.6, 107.2, 109.4, 144.9], "iao_charge": 0.89, "iao_charge_in_the_clean_stack": 0.93}, {"atom": "O121", "bonds_angstrom": {"Al197": 1.797, "Al258": 1.799, "In2": 2.187}, "bond_angles_degrees": [92.0, 114.2, 128.5], "iao_charge": -0.88, "iao_charge_in_the_clean_stack": -0.89}, {"atom": "In2", "bonds_angstrom": {"H122": 1.707, "O118": 2.111, "O121": 2.187, "P9": 2.512}, "bond_angles_degrees": [76.4, 89.6, 99.5, 120.3, 120.4, 133.6], "iao_charge": 0.77, "iao_charge_in_the_clean_stack": 0.62}, {"atom": "P10", "bonds_angstrom": {"O263": 1.606, "P15": 2.202, "In7": 2.555}, "bond_angles_degrees": [86.6, 95.5, 104.5], "iao_charge": 0.46, "iao_charge_in_the_clean_stack": -0.36}, {"atom": "In7", "bonds_angstrom": {"O117": 2.056, "O127": 2.058, "O128": 2.105, "P10": 2.555}, "bond_angles_degrees": [83.8, 103.3, 103.3, 115.7, 123.6, 127.4], "iao_charge": 0.99, "iao_charge_in_the_clean_stack": 0.88}, {"atom": "P15", "bonds_angstrom": {"P10": 2.202, "In23": 2.511, "In8": 2.544, "In24": 2.548}, "bond_angles_degrees": [104.0, 105.2, 106.1, 109.3, 114.3, 118.3], "iao_charge": -0.21, "iao_charge_in_the_clean_stack": -0.35}, {"atom": "In20", "bonds_angstrom": {"P28": 2.568, "P25": 2.581, "P11": 2.624}, "bond_angles_degrees": [101.2, 107.8, 110.1], "iao_charge": 0.25, "iao_charge_in_the_clean_stack": 0.32}], "new_bonds_angstrom": {"In2–O121": 2.19, "In3–O118": 2.16, "In4–O263": 2.43, "In7–O128": 2.11, "In8–O175": 2.08, "P10–P15": 2.2, "P10–O263": 1.61, "O165–Al213": 2.1, "Al187–O263": 1.96, "Al220–O228": 1.9}, "broken_bonds_angstrom": {"In1–O121": 3.01, "In2–P10": 4.83, "In7–P15": 3.27, "P10–In20": 3.42, "P10–In21": 3.83, "O175–Al221": 2.8}, "largest_move_of_a_host_atom_angstrom": {"within 5 Å": 2.08, "beyond": 0.5}, "hirshfeld_spins": {"In21": 0.24, "In20": 0.17, "P10": 0.09, "P25": 0.06}, "hyperfine_couplings_MHz": [{"atom": "In21", "isotope": "In-115", "isotropic": 1413.9, "principal_values": [1340.2, 1347.4, 1554.0]}, {"atom": "In20", "isotope": "In-115", "isotropic": 942.3, "principal_values": [895.5, 905.6, 1026.0]}, {"atom": "P10", "isotope": "P-31", "isotropic": 620.8, "principal_values": [587.9, 594.9, 679.4]}, {"atom": "P25", "isotope": "P-31", "isotropic": 122.3, "principal_values": [99.7, 101.6, 165.7]}], "localised_orbitals": [{"eV": 0.4, "spin": "up", "filling": 1.0, "share_on_the_near_atoms": 0.35, "largest_shares": {"In21": 0.19, "In20": 0.13, "P10": 0.1, "P26": 0.06}}, {"eV": 1.11, "spin": "down", "filling": 0.0, "share_on_the_near_atoms": 0.35, "largest_shares": {"In21": 0.17, "In20": 0.16, "P10": 0.08, "P25": 0.06}}], "included_correction_for_periodic_images_eV": 0.02, "near_atoms_angstrom": {"O263": [-0.08, -0.05, 0.05], "P10": [0.74, -1.09, 0.97], "Al187": [0.06, 0.47, -1.84], "O124": [-1.06, 1.72, -1.32], "In4": [-1.94, 1.41, 0.58], "O127": [1.14, -0.97, -2.11], "P15": [2.22, 0.16, 2.02], "In7": [2.57, -1.55, -0.75], "O254": [-0.99, -0.32, -3.12], "O228": [1.39, 1.59, -2.58], "P12": [-0.62, 3.12, 1.85], "H122": [-1.18, -3.58, -0.2], "In23": [0.82, 1.72, 3.4], "P11": [-3.58, -0.21, 1.56], "Al206": [0.33, -1.61, -3.58], "In20": [-1.91, -1.54, 3.08], "O120": [2.47, 3.08, -0.07], "In8": [3.73, 1.51, 0.49], "O119": [-3.27, 2.81, -0.44], "O128": [4.38, -0.52, -0.45], "P28": [-0.66, 0.08, 4.64], "O117": [3.18, -3.39, -1.45], "In2": [-2.71, -4.32, -0.06], "In24": [3.77, -1.47, 3.23], "O118": [-4.45, -3.29, -0.64], "In1": [-4.79, 4.14, -0.02], "P16": [5.42, 2.97, 1.64], "P25": [-3.54, -2.93, 4.53], "O121": [-3.5, -5.53, -1.7], "O251": [-5.46, 3.79, -2.0], "Al197": [-5.0, -4.55, -1.78], "Al258": [-2.31, -5.88, -3.0], "P9": [-3.71, 5.89, 1.59]}}, "higher_forms_without_the_electronic_search": {"r²SCAN": [{"eV_higher": 0.76, "net_spin_moment_mu_B": 1, "new_bonds_angstrom": {"In2–O121": 2.31, "In4–O263": 2.27, "In7–O128": 2.13, "In8–O175": 2.12, "P10–O263": 1.57, "O165–Al213": 2.19, "Al220–O228": 1.95}, "broken_bonds_angstrom": {"In1–O121": 2.73, "In2–P10": 3.09, "In7–P10": 3.58, "P10–In21": 3.83, "O175–Al221": 2.74}}]}}, {"charge": "0", "formation_energy_eV": {"HSE06": -1.53, "HISS": -1.59, "r²SCAN": -1.8}, "in_HSE06": {"net_spin_moment_mu_B": 0, "atoms": [{"atom": "O263", "bonds_angstrom": {"P10": 1.614, "Al187": 1.911, "In4": 2.432}, "bond_angles_degrees": [96.9, 128.7, 134.3], "iao_charge": -0.83}, {"atom": "In1", "bonds_angstrom": {"O119": 2.06, "O251": 2.126, "P16": 2.576, "P9": 2.615}, "bond_angles_degrees": [85.6, 99.3, 105.7, 107.3, 109.8, 144.2], "iao_charge": 0.87, "iao_charge_in_the_clean_stack": 0.93}, {"atom": "O121", "bonds_angstrom": {"Al258": 1.794, "Al197": 1.796, "In2": 2.202}, "bond_angles_degrees": [91.6, 113.7, 129.7], "iao_charge": -0.88, "iao_charge_in_the_clean_stack": -0.89}, {"atom": "In2", "bonds_angstrom": {"H122": 1.707, "O118": 2.115, "O121": 2.202, "P9": 2.508}, "bond_angles_degrees": [76.0, 90.0, 99.9, 117.1, 119.2, 136.0], "iao_charge": 0.76, "iao_charge_in_the_clean_stack": 0.62}, {"atom": "P10", "bonds_angstrom": {"O263": 1.614, "P15": 2.198, "In7": 2.52}, "bond_angles_degrees": [87.7, 95.8, 105.0], "iao_charge": 0.42, "iao_charge_in_the_clean_stack": -0.36}, {"atom": "In7", "bonds_angstrom": {"O117": 2.059, "O127": 2.084, "O128": 2.119, "P10": 2.52}, "bond_angles_degrees": [84.8, 102.6, 104.2, 115.2, 123.2, 126.9], "iao_charge": 0.96, "iao_charge_in_the_clean_stack": 0.88}, {"atom": "P15", "bonds_angstrom": {"P10": 2.198, "In23": 2.509, "In8": 2.524, "In24": 2.55}, "bond_angles_degrees": [102.6, 104.2, 107.6, 111.3, 113.2, 117.7], "iao_charge": -0.21, "iao_charge_in_the_clean_stack": -0.35}, {"atom": "In20", "bonds_angstrom": {"P25": 2.618, "P28": 2.631, "P11": 2.748, "In21": 3.083}, "bond_angles_degrees": [94.9, 99.8, 101.7, 102.2, 103.4, 148.4], "iao_charge": 0.2, "iao_charge_in_the_clean_stack": 0.32}], "new_bonds_angstrom": {"In2–O121": 2.2, "In3–O118": 2.17, "In4–O263": 2.43, "In7–O128": 2.12, "In8–O175": 2.1, "P10–P15": 2.2, "P10–O263": 1.61, "In20–In21": 3.08, "O165–Al213": 2.13, "Al187–O263": 1.91, "Al220–O228": 1.9}, "broken_bonds_angstrom": {"In1–O121": 3.03, "In2–P10": 4.9, "In7–P15": 3.28, "P10–In20": 3.41, "P10–In21": 3.67, "O175–Al221": 2.7}, "largest_move_of_a_host_atom_angstrom": {"within 5 Å": 2.18, "beyond": 0.5}, "localised_orbitals": [{"eV": 0.32, "spin": "both", "filling": 1.0, "share_on_the_near_atoms": 0.45, "largest_shares": {"P10": 0.16, "In21": 0.11, "In20": 0.08, "P25": 0.07}}], "included_correction_for_periodic_images_eV": -0.05, "near_atoms_angstrom": {"O263": [0.0, 0.0, 0.0], "P10": [0.82, -1.03, 0.93], "Al187": [0.08, 0.5, -1.84], "O124": [-1.08, 1.72, -1.33], "In4": [-1.92, 1.38, 0.59], "O127": [1.21, -0.91, -2.16], "P15": [2.28, 0.2, 2.01], "In7": [2.63, -1.51, -0.76], "O254": [-0.97, -0.32, -3.12], "O228": [1.36, 1.64, -2.62], "P12": [-0.61, 3.11, 1.83], "H122": [-1.16, -3.6], "P11": [-3.5, -0.3, 1.6], "In23": [0.81, 1.69, 3.4], "Al206": [0.35, -1.6, -3.58], "In20": [-1.73, -1.84, 3.04], "O120": [2.53, 3.15, -0.08], "In8": [3.77, 1.55, 0.48], "O119": [-3.28, 2.79, -0.43], "O128": [4.45, -0.48, -0.44], "P28": [-0.69, 0.02, 4.59], "O117": [3.21, -3.36, -1.46], "In21": [0.46, -4.01, 3.06], "In2": [-2.69, -4.32, -0.04], "In24": [3.75, -1.48, 3.23], "O118": [-4.43, -3.27], "In1": [-4.78, 4.14, 0.01], "P16": [5.44, 2.99, 1.68], "P25": [-3.57, -2.92, 4.56], "O121": [-3.51, -5.52, -1.69], "O251": [-5.45, 3.8, -1.98], "Al197": [-5.0, -4.53, -1.75], "Al258": [-2.31, -5.87, -2.99], "P9": [-3.69, 5.9, 1.61]}}, "higher_forms_without_the_electronic_search": {"r²SCAN": [{"eV_higher": 1.7, "net_spin_moment_mu_B": 0, "new_bonds_angstrom": {"In2–O121": 2.17, "In4–O263": 2.17, "In7–O263": 2.15, "In8–O175": 2.25, "P10–P15": 2.29, "O127–Al221": 2.11, "O165–Al213": 2.26, "Al187–O263": 1.83, "Al220–O228": 1.89}, "broken_bonds_angstrom": {"In1–O121": 3.17, "In2–P10": 4.32, "In7–P15": 2.95}}, {"eV_higher": 2.93, "net_spin_moment_mu_B": 0, "new_bonds_angstrom": {"Al144–O263": 1.81, "Al161–O263": 1.84, "O165–Al213": 2.03, "O216–O263": 1.5}, "broken_bonds_angstrom": {"Al144–O216": 2.73}}, {"eV_higher": 3.25, "net_spin_moment_mu_B": 0, "new_bonds_angstrom": {"Al144–O263": 1.91, "Al172–O263": 1.91, "O216–O263": 1.52}, "broken_bonds_angstrom": {"Al172–O216": 2.57}}, {"eV_higher": 3.34, "net_spin_moment_mu_B": 0, "new_bonds_angstrom": {"In7–O263": 2.09, "O127–O263": 1.52, "Al187–O263": 1.87}, "broken_bonds_angstrom": {"In7–O127": 2.69}}, {"eV_higher": 3.45, "net_spin_moment_mu_B": 0, "new_bonds_angstrom": {"In4–O263": 2.16, "O124–O263": 1.52, "Al187–O263": 1.99}, "broken_bonds_angstrom": {"In4–O124": 2.65}}, {"eV_higher": 3.63, "net_spin_moment_mu_B": 0, "new_bonds_angstrom": {"In4–O263": 2.45, "O124–O263": 1.53, "Al161–O263": 1.81, "Al187–O263": 1.8}, "broken_bonds_angstrom": {"O124–Al161": 2.91}}]}}, {"charge": "−1", "formation_energy_eV": {"HSE06": 1.24}, "in_HSE06": {"net_spin_moment_mu_B": 1, "atoms": [{"atom": "O263", "bonds_angstrom": {"Al187": 1.837, "In7": 2.118, "In4": 2.132}, "bond_angles_degrees": [99.1, 100.1, 159.0], "iao_charge": -0.9}, {"atom": "P10", "bonds_angstrom": {"In21": 2.518, "In20": 2.598, "In7": 2.671}, "bond_angles_degrees": [109.0, 115.4, 122.5], "iao_charge": -0.19, "iao_charge_in_the_clean_stack": -0.36}, {"atom": "In1", "bonds_angstrom": {"O119": 2.032, "O251": 2.133, "P16": 2.547, "P9": 2.612}, "bond_angles_degrees": [86.1, 101.7, 105.4, 108.6, 109.9, 141.7], "iao_charge": 0.88, "iao_charge_in_the_clean_stack": 0.93}, {"atom": "O121", "bonds_angstrom": {"Al197": 1.785, "Al258": 1.791, "In2": 2.185}, "bond_angles_degrees": [91.2, 109.9, 130.6], "iao_charge": -0.88, "iao_charge_in_the_clean_stack": -0.89}, {"atom": "In2", "bonds_angstrom": {"H122": 1.714, "O118": 2.099, "O121": 2.185, "P9": 2.51}, "bond_angles_degrees": [76.6, 91.1, 101.6, 109.8, 123.6, 133.1], "iao_charge": 0.77, "iao_charge_in_the_clean_stack": 0.62}], "new_bonds_angstrom": {"In2–O121": 2.19, "In4–O263": 2.13, "In7–O263": 2.12, "In8–O175": 2.35, "O127–Al221": 2.19, "Al187–O263": 1.84, "Al220–O228": 1.91}, "broken_bonds_angstrom": {"In1–O121": 3.07, "In2–P10": 3.39}, "largest_move_of_a_host_atom_angstrom": {"within 5 Å": 1.08, "beyond": 0.5}, "hirshfeld_spins": {"P10": 0.66}, "hyperfine_couplings_MHz": [{"atom": "P10", "isotope": "P-31", "isotropic": 200.1, "principal_values": [-52.5, -49.7, 702.3]}, {"atom": "In2", "isotope": "In-115", "isotropic": 218.9, "principal_values": [196.1, 203.9, 256.6]}, {"atom": "In21", "isotope": "In-115", "isotropic": -128.9, "principal_values": [-134.5, -127.3, -124.8]}, {"atom": "H122", "isotope": "H-1", "isotropic": 121.0, "principal_values": [116.1, 117.2, 129.6]}], "localised_orbitals": [{"eV": 1.55, "spin": "down", "filling": 0.0, "largest_shares": {"P10": 0.52, "H122": 0.09}}], "included_correction_for_periodic_images_eV": 0.08, "near_atoms_angstrom": {"O263": [-0.26, -0.11, -0.27], "In7": [1.3, -1.54, -0.23], "Al187": [-0.01, 0.6, -1.95], "In4": [-1.73, 1.25, 0.46], "O124": [-1.04, 1.92, -1.42], "O127": [1.25, -0.79, -2.2], "P15": [2.34, -0.12, 1.7], "P10": [-0.2, -2.76, 1.6], "O254": [-1.02, -0.29, -3.19], "O228": [1.16, 1.75, -2.81], "P12": [-0.53, 3.03, 1.8], "In23": [0.95, 1.46, 3.13], "P11": [-3.54, -0.1, 1.57], "In20": [-1.99, -1.5, 3.01], "Al206": [0.34, -1.52, -3.61], "O120": [2.56, 3.1, -0.2], "H122": [-1.06, -3.93, -0.53], "O119": [-3.28, 2.77, -0.41], "In2": [-2.66, -4.37, -0.1], "O118": [-4.35, -3.24, -0.6], "In21": [1.01, -4.39, 3.09], "In1": [-4.75, 4.1, 0.07], "P16": [5.41, 3.01, 1.67], "O121": [-3.57, -5.52, -1.72], "Al197": [-5.01, -4.46, -1.71], "O251": [-5.45, 3.82, -1.92], "Al258": [-2.36, -5.83, -3.0], "P9": [-3.6, 5.86, 1.61]}}, "change of HSE06's formation energy in a cell of twice the area, eV": 0.11}, {"charge": "−2", "formation_energy_eV": {"HSE06": 1.69, "HISS": 1.95, "r²SCAN": 0.81}, "in_HSE06": {"net_spin_moment_mu_B": 0, "atoms": [{"atom": "O263", "bonds_angstrom": {"Al187": 1.847, "In7": 2.05, "In4": 2.102}, "bond_angles_degrees": [100.1, 102.2, 157.1], "iao_charge": -0.91}, {"atom": "In7", "bonds_angstrom": {"O263": 2.05, "O127": 2.09, "P10": 2.58, "P15": 2.585}, "bond_angles_degrees": [75.9, 90.9, 93.0, 107.0, 116.5, 135.0], "iao_charge": 0.87, "iao_charge_in_the_clean_stack": 0.88}, {"atom": "O117", "bonds_angstrom": {"Al135": 1.733, "In6": 2.001}, "bond_angles_degrees": [123.9], "iao_charge": -0.89, "iao_charge_in_the_clean_stack": -0.84}], "new_bonds_angstrom": {"In4–O263": 2.1, "In7–O263": 2.05, "In8–O175": 2.37, "O165–Al213": 2.09, "Al187–O263": 1.85, "Al220–O228": 1.92}, "broken_bonds_angstrom": {"In7–O117": 3.02}, "largest_move_of_a_host_atom_angstrom": {"within 5 Å": 0.64, "beyond": 0.33}, "included_correction_for_periodic_images_eV": 0.27, "near_atoms_angstrom": {"O263": [-0.42, 0.03, -0.13], "In7": [0.97, -1.47, 0.07], "Al187": [-0.06, 0.57, -1.86], "In4": [-1.85, 1.44, 0.49], "O127": [-0.94, -1.95], "O124": [-1.06, 1.95, -1.43], "P15": [2.35, -0.03, 1.71], "O254": [-1.04, -0.3, -3.14], "P10": [-0.61, -2.93, 1.5], "O228": [1.16, 1.67, -2.75], "In23": [0.94, 1.54, 3.11], "P12": [-0.54, 3.14, 1.81], "Al206": [0.35, -1.59, -3.47], "In20": [-2.0, -1.41, 3.0], "P11": [-3.59, 0.0, 1.6], "O120": [2.51, 3.1, -0.2], "O117": [2.92, -3.33, -1.29], "H122": [-1.11, -4.91, -1.0], "Al135": [2.67, -3.83, -2.93], "In6": [3.95, -4.39, 0.06]}}, "change of HSE06's formation energy in a cell of twice the area, eV": 0.03, "higher_forms_without_the_electronic_search": {"r²SCAN": [{"eV_higher": 1.18, "net_spin_moment_mu_B": 0, "new_bonds_angstrom": {"In3–O263": 2.03, "In4–O263": 2.05}}]}}], "to_add_to_HSE06's_formation_energies_eV": {"with O from amorphous Al₂O₃ that is in equilibrium with the element Al": 5.0}, "agreement_of_the_functionals": {"formation_energies_of_one_sign": "5 of 5"}, "run_times": ["r²SCAN relaxation in our DFT code (262 atoms): 101 s on 16 vCPUs (AMD EPYC).", "search of the defect's forms with the learned potential PET-MAD, 2 runs (263 atoms): 332 to 373 s each on 16 vCPUs (Intel Xeon).", "r²SCAN single point with a search for lower states in our DFT code (262 atoms): 168 s on 16 vCPUs (AMD EPYC).", "r²SCAN rough single points on the proposed forms in our DFT code, 4 runs (263 atoms): 149 to 205 s each on 16 vCPUs (AMD EPYC 9755, Intel Xeon 6975P-C).", "r²SCAN relaxation in our DFT code, 27 runs (262 to 263 atoms): 13 to 61 s each on one H100.", "relaxations with a learned potential, and not DFT, 10 runs (263 atoms): 9 to 30 s each on one shared H100.", "r²SCAN single point with a search for lower states in our DFT code, 5 runs (263 atoms): 14 to 25 s each on one H100.", "HSE06 relaxation in our DFT code (262 atoms): 233 s on 32 vCPUs (AMD EPYC).", "HSE06 single point with a search for lower states in our DFT code (262 atoms): 54 s on one H200.", "HSE06 relaxation in our DFT code, 10 runs (263 to 525 atoms): 20 to 118 s each on one H100.", "HSE06 single point with a search for lower states in our DFT code, 10 runs (263 atoms): 45 to 66 s each on one H100.", "HISS single point with a search for lower states in our DFT code, 5 runs (263 atoms): 67 to 99 s each on one H100.", "HISS single point with a search for lower states in our DFT code (262 atoms): 61 s on one H200.", "TASK single point with a search for lower states in our DFT code, 5 runs (263 atoms): 14 to 33 s each on one H100.", "TASK single point with a search for lower states in our DFT code (262 atoms): 163 s on 16 vCPUs (AMD EPYC).", "HSE06 relaxation in our DFT code (524 atoms): 54 s on one H200."]}